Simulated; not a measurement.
{"formula": "MnGeO3", "space_group": "C2/c", "property": "electric field gradients and quadrupole couplings", "method": {"name": "r²SCAN+U (U = 1.7 eV on Mn)", "program": "dft", "known_error": "In our tests on 74 crystals, none a known magnet or with a U, 83 quadrupole couplings lay typically 10% from the measured ones, but small ones can be far off, and in four salts with nearly degenerate d orbitals Fe's Mössbauer splittings were mostly 1.6 to 3 times too large."}, "notes": ["The gradients are for atoms at rest. Vzz is the tensor's principal value of largest size. A coupling is the size of eQVzz/h, for the isotope's tabulated quadrupole moment Q (Stone, IAEA, INDC(NDS)-0833, 2021). A site's number counts its element's sites in the structure's order.", "The gradients are those of the magnetic state, whose order, uneven filling of the orbitals or slight distortion can give a site a gradient or an asymmetry that the structure's symmetry forbids. Where it makes a site's atoms differ, the largest is given. An NQR line leaves out the hyperfine field of that order, which would split it.", "The remaining notes are on the crystal's structure and ground state.", "In our tests on oxides of divalent Mn or Ni, the gap in r²SCAN with a U was mostly too narrow, by up to 1.8 eV.", "r²SCAN+U can choose the wrong magnetic order, or give one to a crystal that really has none."], "caution": "Some of these results are doubtful; see the notes after them.", "values": {"sites": {"Mn1": {"Vzz_1e21_V_per_m2": 1.78, "asymmetry": 0.53, "Vzz_axis": "at 47° to its shortest bond (to O)", "isotope": "55Mn", "quadrupole_coupling_size_MHz": 14.2, "highest_NQR_line_MHz": 4.06}, "Mn2": {"Vzz_1e21_V_per_m2": -6.67, "asymmetry": 0.15, "Vzz_axis": "towards a neighbouring O", "isotope": "55Mn", "quadrupole_coupling_size_MHz": 53.2, "highest_NQR_line_MHz": 15.9}, "Ge": {"Vzz_1e21_V_per_m2": -10.1, "asymmetry": 0.4, "isotope": "73Ge", "quadrupole_coupling_size_MHz": 47.7, "highest_NQR_line_MHz": 7.85}, "O1": {"Vzz_1e21_V_per_m2": 9.53, "asymmetry": 0.17, "isotope": "17O", "quadrupole_coupling_size_MHz": 5.9, "highest_NQR_line_MHz": 1.76}, "O2": {"Vzz_1e21_V_per_m2": 10.7, "asymmetry": 0.44, "isotope": "17O", "quadrupole_coupling_size_MHz": 6.6, "highest_NQR_line_MHz": 1.91}, "O3": {"Vzz_1e21_V_per_m2": -10.7, "asymmetry": 0.89, "isotope": "17O", "quadrupole_coupling_size_MHz": 6.6, "highest_NQR_line_MHz": 1.78}}}, "structure": {"cell": {"a": 9.943, "b": 9.283, "c": 5.272, "beta": 101.59}, "sites": [["Mn", "4e", 0, 0.0954, 0.25], ["Mn", "4e", 0, 0.7238, 0.25], ["Ge", "8f", 0.2018, 0.4082, 0.2823], ["O", "8f", 0.1194, 0.0918, 0.6421], ["O", "8f", 0.1198, 0.2617, 0.1233], ["O", "8f", 0.1434, 0.4376, 0.5807]], "relaxed_in": "r²SCAN+U (U = 1.7 eV on Mn)", "starting_structure": "a calculated one from the Materials Project"}, "ground_state": {"method": "r²SCAN+U", "program": "dft", "energy_above_hull_meV_per_atom": 0, "magnetic_order": "antiferromagnetic"}, "notes_on_the_results": {"notes": ["By Löwdin's projections, Mn1's d orbitals hold 5.22 electrons, and dxy + dx²−y² − (dxz + dyz)/2 − dz² is +0.01, with z along the axis of Vzz; Mn2's d orbitals hold 5.20 electrons, and dxy + dx²−y² − (dxz + dyz)/2 − dz² is −0.03, with z along the axis of Vzz. These counts move charge from anions to cations, so they compare only between sites with like neighbours, and to about 0.03 electron. A positive imbalance makes Vzz more positive, but uneven p orbitals, which aren't counted, often outweigh it.", "Where the asymmetry is near 1, Vzz's sign and axis say little."]}, "run_times": {"this_property": ["r²SCAN+U single point with electric field gradients (20 atoms, 180 k-points, spin-polarised): 37 s on 16 vCPUs (AMD EPYC).", "r²SCAN+U single point (20 atoms, 180 k-points, spin-polarised): 47 s on 16 vCPUs (AMD EPYC).", "Together these used 22 vCPU-minutes."]}}